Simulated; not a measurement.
{"film": "amorphous In–Ga–Zn oxide (In:Ga:Zn = 1:3:2)", "defect": "one added H", "series": "Added H atoms in amorphous In–Ga–Zn oxide (In:Ga:Zn = 1:3:2), from site to site", "method": "Plane-wave PAW DFT in our DFT code, at the one k-point (¼, ¼, ¼) and at the film's own fixed lattice. r²SCAN found the structures, with the middle of a smooth cutoff at 330 eV in the searches and then at 540 eV. HSE06, DD-PBE0 and HISS are single points at those structures, at 510 eV. DD-PBE0 has 1/ε∞ = 0.294 of exact exchange, by the film's calculated ε∞, and HISS is a double range-separated hybrid. An even number of electrons was relaxed without spin, and then tested for a lower magnetic state in r²SCAN, but in the hybrids only at saddles with a narrow gap. \"HSE06, relaxed\" is no single point, but has each structure converged again in HSE06. At each charge DFT relaxed starting structures about the site, and for a full shell that stayed there a learned potential proposed more. The lowest form at the site was taken, which needn't be the lowest in the cell. Where hops were searched, it then settled, step by step, into any lower minimum that it reaches with its electrons kept, either over less than 0.2 eV or, if that minimum is no hop away, by a way no higher than its lowest hop. Values are for the settled form unless they say otherwise. H was searched throughout one sphere, of radius 3.5 Å about an O, so its forms lie at different places. At +1 it's a hydroxyl. At −1 it was searched as H⁻ on metal, and separately as a hydroxyl beside two electrons that metals trap within 4.2 Å of the H, and a level takes the lower of those in each method unless it says otherwise. That second search mostly began by drawing two metals together as the O between them made way. It had no learned potential, hops or settling, so how fast its form arises is unknown, and charge 0 wasn't started from it. A formation energy has the Fermi level at the conduction edge, counts O from ½O₂ and H from ½H₂ at rest, and has Kumagai and Oba's correction for a charge's images. A level (q/q′) is the Fermi level at which those charges tie. Levels are counted from the same method's conduction edge in the perfect cell, with its atoms at rest, so a negative one is in the gap and a positive one in the band. That edge is at Γ, from a 2×2×2 mesh. Electrons that spread over more than a quarter of the atoms are the band's, and give no value. Atoms' shares and charges, lengths and harmonic wavenumbers are r²SCAN's. A free energy adds the ideal gas and three modes for each atom that comes or goes, and no other change in the film's vibrations or edges. To see whether the glass itself had relaxed, each full shell's form was undone, with any missing O put back in the best of up to 25 holes. A form one hop away wasn't, and may include such a gain. It's the end of one of the lowest few hops, and others may end lower. In, Ga and Zn count as bonded to O within 2.65, 2.35 and 2.5 Å, and to H within 2.45, 2.2 and 2.25. A bond to O is broken or made if it passes that by 0.15 Å on both sides. Coordinates are in Å from the O, the vacant site, the H or the middle of two H.", "film's_making": "The film is modelled by 8 cubic, periodic and stoichiometric cells of 168 atoms, with no surface and no hydrogen of their own. A learned potential cooled each from a melt, at 10 K/ps from 1,900 to 700 K, at no pressure. r²SCAN relaxed the cells to zero pressure, though a cube keeps a shear stress of about 1 GPa, and aged them: it put a vacancy (neutral, and +2) or a proton at each O, or a hydride beside each metal atom, relaxed, undid that and relaxed again, and kept any form that was over 0.04 eV lower with no O–O or metal–metal bond. A wider search can still find lower ones. A sputtered or ALD film isn't made so, and its structure may differ.", "known_errors": "At 34 sites r²SCAN's search was repeated with twice the effort and another seed. Of their 60 forms, 49 kept their energy within 0.05 eV. Seven came out lower, by up to 0.4 eV (about 30% of r²SCAN's gap), and four higher, by up to 0.75. Forms in five compositions were relaxed again in cells eight times as large, in r²SCAN at the lower cutoff and with no new search. Some bare vacancies then gave their electrons to the band, and fell by 0.4 to 1.5 eV (30% of r²SCAN's gap or more), so the small cell can hold forms that a film wouldn't. They were all three neutral ones whose filled level lay within 0.3 eV of the conduction edge, three of 13 from there to 0.7, and seven of nine at +1 within 0.6, but none of 13 deeper forms. With electrons kept at the defect, 39 levels moved by 0.05 eV (root mean square; 4% of that gap), and 81 formation energies by 0.06, but 20 others, in which more than five atoms move over 0.5 Å, by 0.18 (15%). At the same structures, 16 r²SCAN levels differed in VASP by 0.04 eV, and 40 formation energies by 0.07 (root mean squares; 3 and 5% of the gap). From each method's conduction edge, 29 levels lay on average 0.57 eV higher in r²SCAN than in the RPA with G₀W₀'s edge, and 0.40 higher in HSE06 (19 and 14% of G₀W₀'s gap). DD-PBE0's and HISS's differed from the RPA's by 2 and 5% of it (root mean squares), though their gaps are 17% wider. Those tests were made before the hydroxyl was searched at −1. With about twice the starts its energy stayed within 0.05 eV at 17 of 24 sites, fell at six, by up to 0.3 eV (about 25% of r²SCAN's gap), and rose at one, by 0.4. A site then also starts from the whole cell's other minima, which lowered about one in eight, by a median of 0.3 eV and up to 1.2. Others may be missed by as much. In cells eight times as large, 20 forms with two electrons trapped beside one H were relaxed again too. Five of the nine whose filled level lay over r²SCAN's conduction edge or within 0.3 eV of it gave them to the band, but none of 11 deeper ones. With their electrons kept, their levels moved by 0.05 eV (root mean square; 3% of r²SCAN's gap). With the hydroxyl, 13 r²SCAN levels differed in VASP by 0.02 eV (2% of the gap), and 11 lay on average 0.57 eV over the RPA's, HSE06's 0.36 over, DD-PBE0's 0.04 under and HISS's 0.06 over (19, 12, 1 and 2% of G₀W₀'s gap). The correction for images puts its whole charge at the H, which by a model of two point charges lowers its level by about 0.02 eV.", "lab_check": "We found no measured thermodynamic level or formation energy of this defect in an amorphous film, so those and their trends with composition are unchecked. r²SCAN and HSE06 make H a shallow donor in crystalline ZnO, In₂O₃ and β-Ga₂O₃, as H or muonium is observed to be, while DD-PBE0 and HISS put its (+1/−1) level 0.3 eV under β-Ga₂O₃'s conduction edge. In dense amorphous InGaZnO₄ each method makes the lowest H⁺ stabler than the lowest H⁻ up to the conduction edge, in all eight cells, and in HSE06 no neutral atom was stable at any of 58 sites, as measured carriers and muons imply. A hydroxyl beside two trapped electrons, which was searched after that check, is stabler than the cell's lowest H⁺ at the edge in one of them in DD-PBE0 and HISS, and in none in r²SCAN or HSE06. With no bar set, H⁻'s filled level there (at the 50 or so sites where it stood out from the valence band) was on average 27% shallower in HSE06 than a measured state that grows with H but may be OH's, and 3 to 6% deeper in HISS and DD-PBE0. Five of hydrogen's harmonic wavenumbers in crystalline ZnO and In₂O₃ were 5.3% from measured ones in r²SCAN (root mean square, with the stretches' anharmonicity taken out), which just misses our bar of 5%. HSE06's gap of amorphous InGaZnO₄ is 21% under measured ones, and DD-PBE0's and HISS's are 8 to 9% over.", "cell": {"atoms": "In12 Ga36 Zn24 O96", "side_Å": 12.82, "film's_density_g/cm³": 5.48}, "site": "cell 1, site 87, an O that was chosen at random, apart from its cell's others", "cell's_gap_eV": {"r²SCAN": 1.62, "HSE06": 2.77, "DD-PBE0": 3.9, "HISS": 3.68, "HSE06, relaxed": 2.83}, "calculated_static_permittivity_in_the_correction": 11.3, "charges": [{"charge": "+1", "starting_structures": "60, of which 9 went to another place or bonding", "hydrogen_is": "a hydroxyl", "hydrogen": [{"nearest_O_Å": 0.983, "next_O_Å": 1.8, "between_those_O_Å": 2.78, "nearest_O's_metals": "Zn at 1.95 Å (5 O), In at 2.10 Å (6 O)", "Bader_charge_e": 0.61}], "from_the_chosen_site_Å": 2.76, "film's_change": {"furthest_move": "O by 1.44 Å", "move_over_0.5_Å": "2 O, 1 Ga and 1 Zn", "bonds_broken": "1 Ga–O and 2 Zn–O", "bonds_made": "1 In–O and 1 Ga–O"}, "atoms_within_3.5_Å_xyz": "H 0.00 0.00 0.00; O -0.54 -0.21 0.79; O 1.13 0.34 -1.36; Zn 0.28 -1.89 1.34; O -1.46 -0.66 -2.01; In -1.15 1.61 1.67; Ga 0.28 -0.52 -2.72; O 1.99 -2.00 0.09; Zn 0.83 2.25 -1.60; Ga -2.19 0.99 -1.69; O 0.04 2.92 0.55; O -0.52 -3.05 -0.16; In 2.96 -0.44 -0.85; O -2.83 1.32 0.02; Ga -1.80 -2.36 -1.26; O -0.96 2.17 -2.24; O 1.57 -1.16 2.75", "H's_wavenumbers_cm⁻¹": [3362, 1141, 783], "formation_energy_eV": {"r²SCAN": -0.66, "HSE06": -0.45, "DD-PBE0": -0.01, "HISS": -0.16, "HSE06, relaxed": -0.41}, "of_which_the_images'_correction_in_r²SCAN_eV": 0.06, "to_add_for_a_free_energy_eV": {"for its H, against 0.05 bar of H₂": {"100 °C": 0.44}}}, {"charge": "0", "searched_without": "any start from the hydroxyl beside trapped electrons, which with one electron may be a form too, and the lowest", "starting_structures": "2, of which 2 gave electrons to the conduction band", "no_form": "r²SCAN found none here, and the hybrids weren't tried."}, {"charge": "−1", "searched_as": "H⁻ on metal", "starting_structures": "45, of which 5 went to another place or bonding and 10 gave electrons to the conduction band", "hydrogen_is": "H on metal", "hydrogen": [{"nearest_O_Å": 2.502, "its_metals": "In at 1.80 Å (4 O), Zn at 1.98 Å (5 O)", "Bader_charge_e": -0.44}], "from_the_chosen_site_Å": 2.49, "film's_change": {"furthest_move": "In by 0.62 Å", "move_over_0.5_Å": "1 In", "bonds_broken": "1 In–O"}, "atoms_within_3.5_Å_xyz": "H 0.00 0.00 0.00; In -1.16 1.17 0.72; Zn -0.38 -1.73 0.89; O 0.85 0.44 -2.31; O 1.53 -2.01 -0.45; O -2.04 -0.69 1.49; O 1.10 -1.19 2.21; In 2.42 -0.46 -1.43; Ga 1.38 0.62 2.48; O 2.24 1.60 1.10; O -0.36 2.95 -0.07; O -0.24 1.51 2.60; O -1.00 -2.87 -0.64; Zn 0.34 2.28 -2.19; O -1.90 -0.66 -2.52; O -3.00 1.16 -0.40; Ga -0.22 -0.53 -3.37; Ga 1.42 3.15 0.39", "H's_wavenumbers_cm⁻¹": [1616, 841, 554], "highest_filled_Kohn–Sham_level_with_over_8%_on_H,_where_near_or_over_the_valence_edge_eV": {"r²SCAN": -1.35, "HSE06": -2.35, "DD-PBE0": -3.45, "HISS": -3.18, "HSE06, relaxed": -2.39}, "formation_energy_eV": {"r²SCAN": 0.93, "HSE06": 0.68, "DD-PBE0": 0.17, "HISS": 0.22, "HSE06, relaxed": 0.64}, "of_which_the_images'_correction_in_r²SCAN_eV": 0.12, "to_add_for_a_free_energy_eV": {"for its H, against 0.05 bar of H₂": {"100 °C": 0.3, "250 °C": 0.42}}}, {"charge": "−1", "searched_as": "a hydroxyl beside two trapped electrons", "starting_structures": "97, of which 30 gave electrons to the conduction band, 10 went to another place or bonding and 3 trapped their charge elsewhere in the film", "hydrogen_is": "a hydroxyl", "hydrogen": [{"nearest_O_Å": 0.981, "next_O_Å": 1.69, "between_those_O_Å": 2.67, "nearest_O's_metals": "Zn at 1.91 Å (5 O), In at 2.10 Å (5 O)", "Bader_charge_e": 0.61}], "trapped_electrons": {"of_the_highest_filled_level": "Ga with 3 O has 22% (and gains 0.66 e), In with 5 O has 15% (and gains 0.42 e)", "closest_of_those_metals": "Ga–In at 2.60 Å, against 3.00 in the perfect film"}, "from_the_chosen_site_Å": 2.61, "film's_change": {"furthest_move": "O by 1.70 Å", "move_over_0.5_Å": "1 O", "bonds_broken": "1 Ga–O"}, "atoms_within_3.5_Å_xyz": "H 0.00 0.00 0.00; O -0.48 -0.18 0.84; O 0.92 0.33 -1.37; Zn 0.03 -1.91 1.48; O -1.73 -0.69 -1.86; O 1.70 -2.08 0.22; In -1.20 1.45 1.94; Ga -0.02 -0.54 -2.66; Zn 0.52 2.24 -1.45; In 2.66 -0.46 -0.64; O -0.22 2.84 0.70; Ga -2.46 0.94 -1.40; O -0.81 -3.08 -0.03; O -3.01 1.13 0.34; O -1.27 2.12 -2.08; O 2.50 1.48 1.65; Ga -2.08 -2.39 -1.14; O 1.39 -1.17 2.90", "H's_wavenumbers_cm⁻¹": [3340, 1096, 800], "trapped_electrons'_Kohn–Sham_level_eV": {"r²SCAN": -0.4, "HSE06": -1.06, "DD-PBE0": -2.06, "HISS": -1.61, "HSE06, relaxed": -1.14}, "formation_energy_eV": {"r²SCAN": 0.68, "HSE06": 0.39, "DD-PBE0": -0.08, "HISS": 0.07, "HSE06, relaxed": 0.35}, "of_which_the_images'_correction_in_r²SCAN_eV": 0.13, "to_add_for_a_free_energy_eV": {"for its H, against 0.05 bar of H₂": {"100 °C": 0.44}}, "relaxed_at_+1,_in_r²SCAN_at_the_lower_cutoff": {"over_the_form_given_at_+1_eV": 0.0, "film's_furthest_atom_from_its_first_place_Å": 1.44}}], "level_(+1/−1)_from_the_conduction_edge_eV": {"r²SCAN": 0.67, "HSE06": 0.42, "DD-PBE0": -0.04, "HISS": 0.11, "HSE06, relaxed": 0.38}, "that_level_with_each_form_at_−1_eV": {"searched as H⁻ on metal": {"r²SCAN": 0.79, "HSE06": 0.57, "DD-PBE0": 0.09, "HISS": 0.19, "HSE06, relaxed": 0.53}, "searched as a hydroxyl beside two trapped electrons": {"r²SCAN": 0.67, "HSE06": 0.42, "DD-PBE0": -0.04, "HISS": 0.11, "HSE06, relaxed": 0.38}}, "stable_charge_at_the_conduction_edge,_before_any_hop": {"r²SCAN": "+1", "HSE06": "+1", "DD-PBE0": "−1", "HISS": "+1", "HSE06, relaxed": "+1"}, "those_methods_agree_on_it": false, "notes": ["At charge +1, the film doesn't go back once the defect is undone, but in r²SCAN stays 0.34 eV over where it began.", "In the second form at −1, the film doesn't go back once the defect is undone, but in r²SCAN stays 0.34 eV over where it began."], "note_on_the_runs": "A run of rough relaxations has up to four, with the time of all and the steps of the longest.", "run_times": ["rough r²SCAN relaxations of a search, in our DFT code, 29 runs (168 to 169 atoms): 77 to 658 s each on 8 vCPUs (AMD EPYC).", "relaxations with a learned potential, and not DFT, 2 runs (169 atoms): 4 s each on one shared H100.", "rough r²SCAN relaxations of a search, in our DFT code, 29 runs (168 to 169 atoms): 95 to 2,536 s each on 4 vCPUs (AMD EPYC, Intel Xeon).", "r²SCAN relaxation and single point, in our DFT code, 5 runs (168 to 169 atoms): 175 to 303 s each on 8 vCPUs (AMD EPYC, Intel Xeon).", "single points in HSE06, DD-PBE0, HISS, with the search for lower states, in our DFT code, 2 runs (169 atoms): 44 to 79 s each on one H100.", "HSE06 relaxation and single point, in our DFT code, 2 runs (169 atoms): 29 to 39 s each on one H100.", "r²SCAN force constants by finite differences, in our DFT code, 3 runs (169 atoms): 222 to 675 s each on 8 vCPUs (AMD EPYC, Intel Xeon).", "single points in HSE06, DD-PBE0, HISS, with the search for lower states, in our DFT code, 2 runs (168 to 169 atoms): 44 to 47 s each on one H200.", "HSE06 relaxation and single point, in our DFT code, 2 runs (168 to 169 atoms): 22 to 25 s each on one H200.", "the molecule H₂ in each method, in our DFT code (2 atoms): 68 s on one H200.", "rough r²SCAN relaxations of a search, in our DFT code (168 atoms): 8 s on one H200.", "r²SCAN relaxation and single point, in our DFT code (168 atoms): 15 s on one H200.", "single points in r²SCAN, HSE06, DD-PBE0, HISS, with the search for lower states, in our DFT code (168 atoms): 123 s on one H200.", "single points in HSE06, with the search for lower states, in our DFT code (168 atoms): 35 s on one H200."]}